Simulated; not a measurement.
{"formula": "Ba2YAlO5", "space_group": "P2_1/c", "property": "surface energy and band edges", "of": {"face": "(1 0 0)", "termination": "O, with Ba at 0.67 Å beneath it as cut"}, "method": {"name": "r²SCAN on a slab, with HSE06 for the band edges that are marked so", "program": "dft", "known_error": "In our tests on ten faces, ionisation energies were on average 0.4 eV off in HSE06 and 0.8 in r²SCAN, and up to 1.1 and 1.7 too low (MgO), and seven faces' affinities 0.3 and 0.4 eV off on average, and up to 0.9 and 1.2; the surface energy is untested."}, "notes": ["The band edges are the crystal's own, and leave out the face's states in the gap.", "The cut breaks 22.8 Ba–O (2.67 to 3.25 Å) and 9.1 Y–O (2.20 to 2.33 Å) bonds per nm², for the two new faces together.", "The slab is bare and stoichiometric. A learned potential (PET-OMat) chose its cut and starting positions, from which r²SCAN relaxed it, with its middle held. A reconstruction may have been missed.", "The remaining notes are on the crystal's structure and ground state.", "The gap in r²SCAN is typically 20 to 30% too narrow, by our tests."], "caution": "Some of these results are doubtful; see the notes after them.", "values": {"surface_energy_J_per_m2": 1.28, "ionisation_energy_eV": 5.99, "electron_affinity_eV": 1.51, "ionisation_energy_hse06_eV": 6.71, "electron_affinity_hse06_eV": 1.33, "gap_at_face_eV": 3.77, "filled_surface_states_above_valence_top_eV": 0.53, "empty_surface_states_below_conduction_bottom_eV": 0.19, "tensile_surface_stress_averaged_over_directions_N_per_m": 0.0, "outer_atoms_move_out_from_slab_middle_A": {"O": 0.36}}, "structure": {"cell": {"a": 7.654, "b": 6.026, "c": 14.532, "beta": 120.25}, "sites": [["Ba", "4e", 0.1195, 0.2461, 0.1231], ["Ba", "4e", 0.3658, 0.7443, 0.3496], ["Y", "4e", 0.1397, 0.2494, 0.874], ["Al", "4e", 0.3365, 0.74, 0.082], ["O", "4e", 0.0185, 0.534, 0.7669], ["O", "4e", 0.172, 0.739, 0.6341], ["O", "4e", 0.2595, 0.5442, 0.4858], ["O", "4e", 0.2823, 0.0202, 0.516], ["O", "4e", 0.4008, 0.2398, 0.8292]], "relaxed_in": "r²SCAN", "starting_structure": "a guess, made by putting other elements into another crystal's structure, and relaxing or resizing it with learned potentials", "slab": {"atoms": 108, "thickness_A": 19.8, "surface_cell": {"a": 6.03, "b": 14.53, "gamma": 90.0}}}, "ground_state": {"method": "r²SCAN", "program": "dft", "energy_above_hull_meV_per_atom": 0, "magnetic_order": "none"}, "notes_on_the_results": {"notes": ["Relaxing forms new Ba–O bonds of 2.33 Å in place of severed ones.", "It moves O atoms by up to 1.1 Å, so the values are of a face that has rearranged, and may no longer end as it was cut."]}, "run_times": {"this_property": ["The learned potential PET-OMat, first guess at the structure, which DFT may not use (36 atoms): 15 s on 4 vCPUs (AMD EPYC).", "The learned potential PET-OMat, screening and relaxations of candidate slabs, 4 runs: from 2.1 min (at most 128 atoms, 1 face) to 9.8 min (at most 128 atoms, 13 faces) on 16 vCPUs (AMD EPYC), summing to 21 min.", "r²SCAN relaxation in a fixed cell, 6 runs (cell with vacuum): from 15 s (36 atoms, 9 k-points, 7 steps) to 1.8 min (108 atoms, 6 k-points, 5 steps) on 16 vCPUs, summing to 5.7 min.", "r²SCAN single point, 11 runs: from 11 s (72 atoms, 2 k-points, cell with vacuum) to 1.7 min (108 atoms, 8 k-points, cell with vacuum) on 16 vCPUs, summing to 6.8 min.", "r²SCAN single point (36 atoms, 4 k-points, cell with vacuum): 35 s on 4 vCPUs (Intel Xeon).", "r²SCAN single point with band energies, 3 runs (cell with vacuum): from 2.5 min (72 atoms, 12 k-points, bands at 16 k-points) to 3.5 min (108 atoms, 8 k-points, bands at 14 k-points) on 16 vCPUs (Intel Xeon), summing to 9.4 min.", "r²SCAN single point with band energies, 2 runs (36 atoms, bands at 1 k-point): 30 s (12 k-points) and 32 s (18 k-points) on 4 vCPUs (Intel Xeon).", "HSE06 single point with band energies (36 atoms, 12 k-points, bands at 2 k-points): 70 s on 16 vCPUs (Intel Xeon).", "HSE06 single point, 3 runs (cell with vacuum): from 49 s (36 atoms, 4 k-points) to 87 s (72 atoms, 2 k-points) on 16 vCPUs (Intel Xeon), summing to 3.6 min.", "Together these used 13 vCPU-hours.", "These runs were for 3 cuts of its faces together."]}}